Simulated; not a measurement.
{"formula": "Sr2AlTiS5", "space_group": "Cmc2_1", "property": "refractive index and optical absorption", "method": {"name": "r²SCAN by independent particles, moved to HSE06's gap, without excitons, local fields, phonons or spin–orbit coupling", "program": "dft", "known_error": "We have no test on magnets, and in our tests on 54 other crystals with direct gaps over 1.2 eV, it missed the refractive index measured below the gap by 3% on average."}, "notes": ["HSE06 can hold up moments and open a false gap in a compound that is really a metal, as many with one d electron or a mixed valence are.", "The onsets share the error of HSE06's gap. In our tests on 44 magnetic insulators of 3d metals, HSE06 missed the measured gap, mostly an edge of absorption, by 0.7 eV on average, and was usually too wide.", "Coordinates of k are in the reciprocal axes of the conventional cell.", "The remaining notes are on the crystal's structure and ground state.", "r²SCAN can choose the wrong magnetic order, or give one to a crystal that really has none."], "caution": "Some of these results are doubtful; see the notes after them.", "structure": {"cell": {"a": 3.864, "b": 17.115, "c": 12.154}, "sites": [["Sr", "4a", 0, 0.1187, 0], ["Sr", "4a", 0, 0.1325, 0.3742], ["Al", "4a", 0, 0.4366, 0.249], ["Ti", "4a", 0, 0.2134, 0.6607], ["S", "4a", 0, 0.0535, 0.6474], ["S", "4a", 0, 0.2923, 0.0311], ["S", "4a", 0, 0.3104, 0.3056], ["S", "4a", 0, 0.35, 0.6819], ["S", "4a", 0, 0.5003, 0.4059]], "relaxed_in": "r²SCAN", "starting_structure": "a calculated one from the Alexandria database"}, "values": {"refractive_index_at_long_wavelengths": 2.21, "electronic_permittivity": 4.89, "refractive_index_at_589_nm": 2.31, "refractive_index_at_589_nm_by_polarisation": {"along a": 2.4, "along b": 2.29, "along c": 2.23}, "birefringence_at_long_wavelengths": 0.1, "birefringence_at_589_nm": 0.17, "abbe_number": null, "onset_of_direct_absorption_at_1_per_μm_eV": 2.47, "onset_above_band_gap_eV": 0.07, "onset_of_direct_absorption_at_10_per_μm_eV": 4.38, "direct_absorption_at_589_nm_per_μm": 0, "efficiency_of_an_ideal_solar_cell_0.5_μm_thick_by_direct_absorption_percent": 9.0}, "ground_state": {"method": "r²SCAN", "program": "dft", "energy_above_hull_meV_per_atom": 40, "magnetic_order": "antiferromagnetic"}, "notes_on_the_results": {"notes": ["Every transition is moved up by 1.77 eV, which makes the least direct gap 2.46 eV, as in HSE06. The band gap in HSE06 is 2.40 eV, and without phonons nothing is absorbed between the two.", "The transition across r²SCAN's least direct gap, at a point near k = (0.44, 1, 0.5), is forbidden or nearly so: its Kane energy 2|p|²/m is under 0.01 eV. No transition at that point up to 3.0 eV higher has a mean Kane energy of 1 eV.", "Some polarisation reaches 1 per μm at 2.46 eV, and at 3.54 eV all of them do, a spread of 1.08 eV. By axis, it is first reached at 2.46 eV along a, 3.54 eV along b and 2.95 eV along c. In between, the strongest absorption falls back to 0.11 per μm, at 2.58 eV.", "Up to 9 eV, the mean ε₂, smoothed by 0.1 eV, has peaks of 0.58 at 2.7 eV, 0.61 at 3.7 eV, 5.0 at 6.3 eV and 8.2 at 8.4 eV.", "The mean index rises by 0.1038 from 656 to 486 nm, for an Abbe number of 12.6, which doesn't count, since the crystal absorbs at or near those wavelengths.", "The mean indices, the absorption, its onsets and the efficiency are from n and k averaged over the three principal polarisations, whose permittivities are the eigenvalues of the complex tensor. The electronic permittivity is the mean of those eigenvalues in the static limit, and so needn't be the mean index squared.", "Sunlight (AM1.5G) offers 7.4 mA/cm² above the band gap of 2.40 eV, of which a film 500 nm thick on a mirror, with no reflection at its front, absorbs 4.7 by direct transitions. With only the radiative loss of a perfect absorber with that gap, a film's efficiency would be 9.0%. That is as uncertain as the absorption near the edge.", "The shift exceeds the gap that it corrects, so the strength of the absorption near the edge is uncertain. Where that absorption is strong, the index is uncertain too, even at long wavelengths. In a magnet one shift for all transitions is crude, and those within an ion's own shell, which colour many such crystals, are missing.", "The remaining notes are on the crystal's structure and ground state.", "Without a U, the gap in r²SCAN of a compound with moments on an open d shell can be several times too narrow."]}, "run_times": {"this_property": ["HSE06 single point with band energies (18 atoms, 20 k-points, bands at 7 k-points, spin-polarised): 1.7 min on 16 vCPUs (AMD EPYC).", "r²SCAN single point with independent-particle optics (18 atoms, 144 k-points, 171 bands, k·p interpolation between the k-points, spin-polarised): 2.6 min on 16 vCPUs (AMD EPYC).", "r²SCAN single point with independent-particle optics (18 atoms, 144 k-points, 1 k-point for the optics, 57 empty bands, spin-polarised): 2.3 min on 16 vCPUs (AMD EPYC).", "Together these used 1.7 vCPU-hours."]}}